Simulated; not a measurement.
{"formula": "C3H2KN5O5", "space_group": "P2_1/c", "property": "Bader charges", "method": {"name": "r²SCAN+rVV10, with Bader's analysis of the density", "program": "our DFT code", "known_error": "In our tests on over 100 crystals, our DFT code's and VASP's mean charges of an element differed by 0.01 e in the median, and by about 0.3 e at most, in perchlorates, where our DFT code's match a calculation with all the electrons."}, "notes": ["Sites are numbered by element in the order of the structure's list, and are given only where an element's atoms differ by 0.05 e or more.", "A Bader charge is not an oxidation state: in a salt it's usually smaller, and in an alloy it also counts how the atoms share the space.", "Our own script averages the atoms' charges, and gives any maximum of the density on a bond between two like atoms of a non-metal or metalloid to those atoms.", "The remaining notes are on the crystal's structure and ground state.", "The gap in r²SCAN+rVV10 is typically 20 to 30% too narrow, by our tests."], "values": {"mean_charges_e": {"K": 0.89, "C": 1.28, "O": -0.66, "N": -0.49, "H": 0.5}, "charges_of_unlike_sites_e": {"C1": 0.85, "C2": 1.23, "C3": 1.77, "O1": -0.57, "O2": -0.55, "O3": -0.53, "O4": -1.13, "O5": -0.55, "N1": 0.21, "N2": -0.8, "N3": -0.77, "N4": 0.25, "N5": -1.31}, "mean_basin_volumes_Å3": {"K": 19.5, "C": 6.0, "O": 14.8, "N": 11.6, "H": 2.9}}, "structure": {"cell": {"a": 10.255, "b": 7.328, "c": 9.668, "beta": 102.33}, "sites": [["K", "4e", 0.0964, 0.0997, 0.1911], ["C", "4e", 0.2203, 0.5305, 0.1083], ["C", "4e", 0.246, 0.5354, 0.2612], ["C", "4e", 0.3485, 0.6031, 0.4702], ["O", "4e", 0.0508, 0.7289, 0.098], ["O", "4e", 0.0936, 0.6374, 0.8991], ["O", "4e", 0.3081, 0.0617, 0.4177], ["O", "4e", 0.3518, 0.636, 0.3334], ["O", "4e", 0.4041, 0.1414, 0.6307], ["N", "4e", 0.1187, 0.6352, 0.0306], ["N", "4e", 0.1846, 0.0483, 0.8456], ["N", "4e", 0.2496, 0.0054, 0.9833], ["N", "4e", 0.3127, 0.0606, 0.5466], ["N", "4e", 0.4398, 0.6835, 0.57], ["H", "4e", 0.4519, 0.6432, 0.6718], ["H", "4e", 0.5143, 0.7551, 0.5409]], "relaxed_in": "r²SCAN+rVV10", "starting_structure": "a measured one from the Crystallography Open Database"}, "ground_state": {"method": "r²SCAN+rVV10", "program": "our DFT code", "energy_above_hull_meV_per_atom": 577, "magnetic_order": "none"}, "run_times": {"this_property": ["Our DFT code, r²SCAN+rVV10 single point with Bader charges (64 atoms, 54 k-points): 46 s on 16 vCPUs (AMD EPYC)."]}}